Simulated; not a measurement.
{"formula": "Li2SnSe3", "space_group": "Cc", "property": "self-trapping of a carrier as a small polaron", "of": {"carrier": "electron"}, "method": {"name": "r²SCAN+rVV10 supercell at one k-point, searched from several distortions in PBEsol, with the carrier's self-interaction avoided by taking its energy from an orbital of the distorted, neutral cell and its forces from a run with a twentieth of it, and corrected for the cell's size", "program": "VASP 6.6.1, with our DFT code for the permittivities, and pydefect 0.10.1 for the correction", "known_error": "In 34 cases in oxides and halides, of which only three were free holes, it agreed with measurement on whether a carrier traps itself."}, "notes": ["A starting distortion around a single atom was calculated for Sn, and for no other element.", "The values leave out spin–orbit coupling.", "The remaining notes are on the crystal's structure and ground state.", "The gap in r²SCAN+rVV10 is typically 20 to 30% too narrow, by our tests."], "structure": {"cell": {"a": 12.522, "b": 7.21, "c": 7.826, "beta": 120.98}, "sites": [["Li", "4a", 0, 0.0658, 0], ["Li", "4a", 0.1739, 0.4123, 0.5264], ["Sn", "4a", 0.3172, 0.0852, -0.0068], ["Se", "4a", 0.1235, 0.0972, 0.3746], ["Se", "4a", 0.2921, 0.4174, 0.897], ["Se", "4a", 0.4575, 0.0797, 0.3828]], "relaxed_in": "r²SCAN+rVV10", "starting_structure": "a measured one from the Crystallography Open Database"}, "values": {"trapping_energy_eV": 0.0}, "ground_state": {"method": "r²SCAN+rVV10", "program": "our DFT code", "energy_above_hull_meV_per_atom": 0, "magnetic_order": "none"}, "notes_on_the_results": {"notes": ["The supercell has 48 atoms, and its images lie 10.6 Å apart. In that cell, at one mean-value k-point, away from Γ, VASP relaxed two starting distortions with PBEsol, and then with r²SCAN+rVV10 the lowest that stayed localised. In r²SCAN+rVV10, at that k-point, the undistorted cell's lowest empty orbital is 59% on Se and 38% on Sn, counting only what lies within spheres about the atoms, which would miss much of it if it is s-like. The electron's level is the energy of the lowest empty orbital of the distorted, neutral cell.", "A localised electron is only metastable, and costs 0.05 eV more than a free one at the conduction-band bottom. So the trapping energy is given as 0, though that cost is within this method's error. Its level lies 0.44 eV below that edge, and the distortion costs 0.49 eV.", "29% of its orbital is on one Sn, with 52% in all on four Se nearby. The Sn's 4 bonds to Se, of 2.48 to 2.62 Å, lengthen by between 0.08 and 0.18 Å.", "These energies already include pydefect's correction for the cell's small size, mostly for the ions' polarisation beyond it. It lowers the electron's energy by 0.11 eV and deepens its level by 0.22 eV, but those parts depend on the supercell, and only the totals belong to the crystal. The correction uses a high-frequency permittivity of 5.0 to 5.5 by axis, and a static permittivity of 7.1 to 9.6 by axis."]}, "run_times": {"this_property": ["Our DFT code, r²SCAN single point, 2 runs (12 atoms): 12 s (36 k-points) and 18 s (5×5×5 k-mesh) on 4 vCPUs (AMD EPYC 9R45).", "Our DFT code, r²SCAN single point with band energies, 2 runs (12 atoms, 36 k-points): 23 s (bands at 5 k-points) and 43 s (bands at 75 k-points) on 4 vCPUs (Intel Xeon).", "Our DFT code, r²SCAN DFPT Γ-point phonons, permittivity and Born charges with their ground state (12 atoms, 48 k-points, further k-points of its own for the field's response): 95 s on 16 vCPUs (AMD EPYC).", "pydefect, finite-size charge corrections, 3 runs: 2 to 3 s each on 4 vCPUs (AMD EPYC), summing to 8 s."]}}